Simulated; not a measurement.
{"formula": "KHo(CO3)2", "space_group": "C2/c", "property": "orbital make-up of the electronic states", "method": {"name": "r²SCAN, with Löwdin's projections of the states", "program": "our DFT code", "known_error": "In our tests on 61 crystals, our DFT code and VASP agreed within 0.05 eV on a centre and 1 point on a share nine times in ten, but another choice of orbitals often changes a share by 10 to 60% of itself, and typically moves a centre by 0.1 eV, or by 0.3 for an early metal's d and 0.7 for a metal's p."}, "notes": ["Our DFT code projects the states on free atoms' orbitals, made orthogonal by Löwdin's method, and our own script averages over energy, so counts and shares are approximate.", "A shell's centre is the mean energy of the middle 80% of its filled states, over all its element's atoms, and its marks are the means around their 10% and 90% points. Its count includes its share of the bonds, so a formally empty shell has one too.", "What a shell has below the lowest energy that is counted, as in the 2s bands of N, O and F, is left out, so its count can be short.", "Energies are from the valence-band top, and states are counted down to −12 eV, or −17 for K 3p. A shell may have gaps between its marks, so its centre is a mean and needn't be a level. Weight in a distant band can pull a mark far out, and the centre too.", "The shares of the highest filled and the lowest empty state are means over any states that are degenerate with them. Those within 0.3 eV can differ, since a flatter band nearby can outweigh that state.", "The rest of the states lies in shells that aren't named, such as most elements' outer s, or in no orbital, as between the atoms. Most metals' empty p shells aren't projected on, so their neighbours' counts and shares take in part of that weight.", "The d shell of Ho is wide enough to take in part of the neighbours' states, so its weight in the filled states can be too high.", "The remaining notes are on the crystal's structure and ground state.", "Ho is calculated as trivalent, with its 4f electrons held in the core, so their moment and levels are left out. Its PAW file is pslibrary's, regenerated with an added f projector that was set by agreement with VASP.", "The gap in r²SCAN is usually too narrow, but the 4f levels that are left out, above all Pr's and Tb's, can really lie inside a wide gap, and make the real one narrower still."], "values": {"filled_shells": {"K 3p": {"electrons_per_atom": 6.0, "centre_eV": -11.41, "lower_mark_eV": -11.5, "upper_mark_eV": -11.3}, "Ho 5d": {"electrons_per_atom": 1.2, "centre_eV": -4.18, "lower_mark_eV": -7.7, "upper_mark_eV": -1.1}, "C 2p": {"electrons_per_atom": 1.4, "centre_eV": -5.96, "lower_mark_eV": -6.6, "upper_mark_eV": -5.3}, "O 2p": {"electrons_per_atom": 4.8, "centre_eV": -3.12, "lower_mark_eV": -7.1, "upper_mark_eV": -0.7}}, "shares_within_0.3_eV_of_the_valence_band_top_percent": {"O 2p": 98, "Ho 5d": 1, "the rest": 1}, "shares_within_0.3_eV_of_the_conduction_band_bottom_percent": {"Ho 5d": 52, "C 2p": 34, "O 2p": 11, "the rest": 3}, "shares_of_the_highest_filled_state_percent": {"O 2p": 98, "Ho 5d": 2, "the rest": 1}, "shares_of_the_lowest_empty_state_percent": {"Ho 5d": 56, "C 2p": 34, "O 2p": 7, "the rest": 3}}, "structure": {"cell": {"a": 8.352, "b": 9.504, "c": 6.882, "beta": 110.04}, "sites": [["K", "4e", 0, 0.1221, 0.25], ["Ho", "4e", 0, 0.5928, 0.25], ["C", "8f", 0.2304, 0.3747, 0.2533], ["O", "8f", 0.0835, 0.3824, 0.1033], ["O", "8f", 0.1742, 0.2315, 0.7264], ["O", "8f", 0.2329, 0.0221, 0.6193]], "relaxed_in": "r²SCAN", "starting_structure": "a calculated one from the Materials Project"}, "ground_state": {"method": "r²SCAN", "program": "our DFT code", "energy_above_hull_meV_per_atom": 0, "magnetic_order_without_4f_moments": "none"}, "notes_on_the_results": {"notes": ["The highest energy at which K 3p holds most of the states is −11.28 eV, and the next band begins 2.60 eV above that."]}, "run_times": {"this_property": ["Our DFT code, r²SCAN single point with density of states (20 atoms, 4×4×4 k-mesh, 9×9×9 k-mesh for the density of states): 28 s on 16 vCPUs (AMD EPYC)."]}}